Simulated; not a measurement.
{"material": "amorphous SiO₂/largely crystalline HfO₂ with an oxide layer of 75% Mo and 25% Tc", "family": "dipole layers between amorphous silica and largely crystalline hafnia", "design": {"dopant": "Tc", "codopant": "Mo", "share": 75}, "added_cations_1e14_per_cm2": {"Mo": 5.44, "Tc": 1.81}, "method": "Learned potentials made this structure. NEP89 quenched the two films, and PET-MAD relaxed them, and then, with every mass set to 25 u, melted the middle of the stack at 5000 K, held it at 3200 K for 4.5 ps, cooled it to 1400 K in 9 ps and then to 100 K, and relaxed it. r²SCAN at 500 eV (PAW, Γ point, dipole correction) then relaxed it for up to 12 steps, towards 0.12 eV/Å. Atoms tagged 0 stayed where the potentials put them, and those tagged 2 moved as one body. The undoped stacks' and crystalline oxides' values were calculated beforehand in the DFT code, with the same PAW files. A threshold shift is the vacuum step of a blank, which is the same stack with a layer of HfO₂, less this stack's. In trials with Tc alone, no chain of bonds joined the silica to the hafnia in 8 of 11 cells. The shift of such a cell is that of two separate faces with the oxide between them, and not of a bonded gate stack.", "check_against_measurements": "This method missed its check: for six elements, differences between mean shifts were 0.32 V off, where 0.25 was allowed and predicting no change gives 0.44. That supports a large change's direction, and not its size. The other quantities are unchecked. No measured shift was compared for Mo. No measured shift was compared for Tc.", "limits": "There is no silicon channel, gate metal or fixed charge, and the layer was put at the interface by hand. The potentials have no explicit long-range electrostatics. PET-MAD's energies favour large dipoles more than r²SCAN's do, so it probably exaggerates differences between layers. The slab's free faces can set its gap. The melt's height is fixed by an assumed volume for each oxide, which the added thickness mostly repeats.", "note": "This is one small glass. Its step scatters from glass to glass by 0.6 to 1.2 V, depending on the layer, so only the mean of many is a prediction. A state's shares are as the DFT code divides it among the atoms, and another division would give other shares.", "zero_of_the_shifts": "The blank only adds HfO₂ to HfO₂, which should shift nothing, yet its vacuum step lies 0.26 ± 0.05 V from that of the stack with no layer, for an unknown cause. So the zero of these shifts is unsure by about that much, and those from the blank were mostly more negative than the measured ones.", "r2SCAN": {"vacuum_step_hafnia_less_silica_eV": -1.838, "slab_gap_eV": 2.084, "highest_filled_state_shares": {"Si": 0.0, "O": 0.94, "Hf": 0.04, "Tc": 0.0, "Mo": 0.01}, "lowest_empty_state_shares": {"Si": 0.0, "O": 0.37, "Hf": 0.05, "Tc": 0.0, "Mo": 0.58}, "threshold_shift_V": -0.183, "largest_force_left_eV_per_angstrom": 0.117, "dopants": {"Mo": {"effective_coordination_number": 4.06, "oxygen_bond_angstrom": 1.8, "share_of_its_oxygens_on_Si": 0.19, "share_of_its_oxygens_on_Hf": 0.63}, "Tc": {"effective_coordination_number": 3.81, "oxygen_bond_angstrom": 1.713, "share_of_its_oxygens_on_Si": 0.12, "share_of_its_oxygens_on_Hf": 0.38}}, "Si_O_Si_bridges": 44, "oxygens_on_one_Si": 8, "O_O_bonds": 0}, "structure_from_the_learned_potentials": {"cell_angstrom": [10.5, 10.5, 31.0], "elements": "Si O Si O Si O Si Si O O O Si O Si O O O Si O O O O Si O Si O O O O Si O O O O O O Si Si Si Si Si O O O O O Si O O O O O O O O O Si O O O Si Si O O O Si O Si O O Si Si O O Hf Hf O O Hf O Hf O O O O Hf Hf O Hf O Hf O O Hf O O O O O Hf O Hf O O O O Hf O O O O Hf O O Hf O O Hf Hf O O Hf O Hf Hf O Hf O O O Hf O O O Hf O O O O O O Hf Hf O Tc O O O O O O O O O O O Mo O O Mo O Mo Tc O O O O O O O O O Mo Mo O Mo O", "tags": "010100001111110111111101100110010010111010000111100000100001010011010010121221122121122112221112211121211111221211112211122212121221221222121222111111111111111111111111111111111", "positions_angstrom": [[3.743, 9.258, 7.164], [5.752, 2.005, 10.723], [0.996, 9.025, 6.322], [0.583, 2.136, 10.752], [5.669, 6.847, 7.33], [3.729, 0.395, 7.377], [1.188, 6.043, 6.003], [9.689, 3.949, 5.772], [8.632, 5.19, 15.844], [6.1, 4.422, 14.978], [6.546, 2.985, 17.367], [8.732, 1.068, 9.15], [1.49, 7.957, 10.375], [3.24, 4.702, 11.839], [6.398, 7.084, 8.755], [7.536, 5.365, 10.677], [9.153, 2.296, 16.991], [8.102, 4.559, 11.996], [0.38, 4.55, 9.72], [7.448, 0.259, 11.634], [7.93, 5.59, 13.215], [3.218, 1.718, 10.717], [3.985, 4.706, 6.124], [8.509, 2.178, 10.309], [1.76, 1.047, 10.952], [5.349, 4.508, 5.198], [6.988, 3.467, 7.032], [9.046, 10.108, 9.75], [5.614, 6.88, 12.402], [10.188, 5.199, 8.437], [9.614, 4.097, 7.399], [1.41, 0.29, 12.367], [8.946, 6.193, 8.722], [3.477, 3.138, 6.363], [2.892, 6.282, 11.808], [4.702, 2.614, 8.444], [7.239, 1.866, 11.304], [8.428, 9.517, 11.121], [4.423, 2.619, 10.072], [4.295, 1.884, 7.06], [0.445, 3.714, 11.095], [2.595, 9.152, 6.015], [4.532, 5.652, 7.375], [8.241, 4.316, 5.066], [0.747, 9.041, 7.933], [4.07, 4.147, 10.548], [2.295, 7.76, 11.77], [7.912, 8.022, 10.671], [6.468, 7.376, 14.87], [8.18, 1.117, 6.028], [0.695, 7.567, 5.656], [9.844, 1.242, 8.037], [0.072, 10.287, 5.834], [0.232, 5.026, 5.185], [1.676, 10.473, 9.776], [2.716, 5.594, 5.599], [6.854, 4.629, 5.881], [5.634, 1.477, 6.248], [7.288, 1.22, 8.439], [4.057, 2.925, 16.055], [9.772, 1.103, 6.386], [0.464, 9.628, 13.037], [5.046, 8.304, 6.827], [3.22, 8.6, 8.557], [9.676, 4.19, 11.939], [7.697, 6.683, 9.708], [6.85, 6.189, 6.39], [1.766, 9.001, 9.172], [0.929, 5.877, 7.614], [10.278, 2.436, 5.588], [6.945, 5.642, 18.501], [7.044, 1.832, 6.943], [9.765, 7.618, 22.064], [3.078, 2.958, 23.921], [2.048, 8.404, 18.74], [1.83, 6.449, 25.507], [5.933, 4.704, 25.931], [1.625, 7.04, 20.074], [5.483, 1.46, 20.631], [0.683, 4.7, 25.934], [1.83, 2.952, 25.507], [4.023, 1.128, 22.033], [8.328, 2.951, 23.922], [4.161, 5.824, 16.014], [0.582, 9.256, 17.468], [9.742, 8.2, 24.403], [7.08, 2.952, 25.508], [1.717, 4.72, 21.997], [2.886, 9.662, 21.788], [0.686, 8.2, 25.928], [4.492, 8.204, 24.403], [5.607, 9.953, 24.118], [4.371, 4.323, 22.326], [4.611, 3.112, 17.969], [9.428, 1.228, 22.274], [0.685, 1.202, 25.93], [8.327, 6.455, 23.921], [5.551, 9.739, 16.271], [6.785, 4.879, 22.072], [5.138, 7.786, 16.529], [3.126, 4.705, 25.88], [6.4, 10.246, 17.898], [0.356, 6.448, 24.118], [5.502, 4.837, 18.821], [4.482, 8.503, 22.282], [9.373, 4.766, 22.204], [1.094, 6.626, 21.875], [7.144, 8.225, 21.892], [0.358, 2.952, 24.117], [3.076, 9.951, 23.92], [7.073, 6.465, 19.95], [9.743, 4.7, 24.404], [6.912, 1.388, 22.107], [6.264, 10.101, 20.443], [7.928, 10.169, 21.819], [8.216, 4.649, 18.575], [8.377, 1.205, 25.879], [1.829, 9.95, 25.505], [8.169, 6.474, 21.827], [1.771, 8.291, 22.55], [5.936, 8.43, 18.479], [9.743, 1.202, 24.404], [5.934, 1.202, 25.933], [7.078, 6.453, 25.506], [8.312, 2.983, 21.765], [3.127, 8.202, 25.878], [2.686, 3.103, 21.863], [3.126, 1.204, 25.873], [0.364, 4.156, 16.802], [8.374, 4.703, 25.876], [4.492, 4.703, 24.404], [3.677, 9.055, 19.98], [8.378, 8.203, 25.88], [8.326, 9.954, 23.922], [5.491, 8.185, 20.509], [5.606, 2.952, 24.119], [3.077, 6.452, 23.921], [5.935, 8.205, 25.93], [9.515, 7.73, 15.776], [0.354, 9.951, 24.118], [2.14, 4.502, 14.875], [4.494, 1.202, 24.402], [7.08, 9.952, 25.509], [5.606, 6.454, 24.116], [4.942, 8.236, 13.135], [4.126, 3.197, 20.232], [1.306, 8.225, 12.969], [4.596, 6.294, 20.701], [1.264, 6.625, 17.557], [7.517, 1.164, 18.898], [6.647, 3.175, 20.394], [3.633, 8.737, 11.909], [9.578, 9.378, 12.243], [2.804, 4.174, 18.134], [7.352, 3.135, 12.323], [3.44, 8.067, 17.471], [3.813, 4.422, 15.018], [8.319, 9.935, 16.892], [6.007, 9.508, 13.243], [8.146, 2.742, 18.241], [1.336, 1.788, 21.289], [9.839, 9.314, 16.191], [1.202, 4.948, 17.992], [1.789, 4.013, 11.931], [0.363, 4.718, 19.441], [9.267, 2.539, 20.04], [9.204, 10.143, 20.279], [6.666, 6.38, 17.121], [4.914, 1.208, 18.617], [4.145, 4.382, 13.148], [0.072, 10.021, 14.581], [1.354, 9.918, 20.277], [5.39, 4.728, 20.877], [7.285, 5.69, 14.958], [4.004, 8.022, 14.579], [0.114, 0.863, 20.203], [0.477, 1.257, 18.617]]}, "structure_after_r2SCAN": {"cell_angstrom": [10.5, 10.5, 31.0], "elements": "Si O Si O Si O Si Si O O O Si O Si O O O Si O O O O Si O Si O O O O Si O O O O O O Si Si Si Si Si O O O O O Si O O O O O O O O O Si O O O Si Si O O O Si O Si O O Si Si O O Hf Hf O O Hf O Hf O O O O Hf Hf O Hf O Hf O O Hf O O O O O Hf O Hf O O O O Hf O O O O Hf O O Hf O O Hf Hf O O Hf O Hf Hf O Hf O O O Hf O O O Hf O O O O O O Hf Hf O Tc O O O O O O O O O O O Mo O O Mo O Mo Tc O O O O O O O O O Mo Mo O Mo O", "tags": "010100001111110111111101100110010010111010000111100000100001010011010010121221122121122112221112211121211111221211112211122212121221221222121222111111111111111111111111111111111", "positions_angstrom": [[3.743, 9.258, 7.164], [5.738, 1.946, 10.71], [0.996, 9.025, 6.322], [0.574, 2.106, 10.742], [5.669, 6.847, 7.33], [3.729, 0.395, 7.377], [1.188, 6.043, 6.003], [9.689, 3.949, 5.772], [8.63, 4.96, 15.829], [6.098, 4.17, 14.993], [6.533, 2.654, 17.394], [8.728, 1.035, 9.144], [1.549, 7.894, 10.373], [3.222, 4.636, 11.858], [6.398, 7.084, 8.755], [7.532, 5.328, 10.661], [9.127, 1.92, 17.072], [8.076, 4.507, 11.977], [0.377, 4.532, 9.714], [7.429, 0.209, 11.644], [7.874, 5.483, 13.234], [3.203, 1.684, 10.708], [3.985, 4.706, 6.124], [8.504, 2.123, 10.321], [1.747, 1.018, 10.969], [5.349, 4.508, 5.198], [6.988, 3.467, 7.032], [9.018, 10.069, 9.737], [5.592, 6.679, 12.35], [10.188, 5.199, 8.437], [9.614, 4.097, 7.399], [1.408, 0.281, 12.401], [8.946, 6.193, 8.722], [3.477, 3.138, 6.363], [2.905, 6.221, 11.873], [4.702, 2.614, 8.444], [7.222, 1.811, 11.298], [8.424, 9.482, 11.123], [4.415, 2.584, 10.072], [4.295, 1.884, 7.06], [0.424, 3.683, 11.082], [2.595, 9.152, 6.015], [4.532, 5.652, 7.375], [8.241, 4.316, 5.066], [0.747, 9.041, 7.933], [4.064, 4.106, 10.567], [2.338, 7.712, 11.782], [7.911, 7.983, 10.691], [6.4, 7.147, 14.86], [8.18, 1.117, 6.028], [0.695, 7.567, 5.656], [9.844, 1.242, 8.037], [0.072, 10.287, 5.834], [0.232, 5.026, 5.185], [1.647, 10.418, 9.821], [2.716, 5.594, 5.599], [6.854, 4.629, 5.881], [5.634, 1.477, 6.248], [7.288, 1.22, 8.439], [3.98, 2.71, 16.067], [9.772, 1.103, 6.386], [0.476, 9.591, 13.04], [5.046, 8.304, 6.827], [3.22, 8.6, 8.557], [9.652, 4.152, 11.925], [7.693, 6.662, 9.709], [6.85, 6.189, 6.39], [1.764, 8.966, 9.18], [0.929, 5.877, 7.614], [10.278, 2.436, 5.588], [6.951, 5.351, 18.483], [7.044, 1.832, 6.943], [9.832, 7.261, 22.031], [3.117, 2.629, 23.91], [2.035, 8.083, 18.742], [1.868, 6.121, 25.496], [5.972, 4.376, 25.92], [1.777, 6.679, 20.093], [5.544, 1.164, 20.593], [0.722, 4.372, 25.923], [1.869, 2.624, 25.496], [4.074, 0.81, 22.024], [8.367, 2.623, 23.911], [4.149, 5.6, 16.011], [0.593, 9.016, 17.469], [9.78, 7.871, 24.392], [7.119, 2.624, 25.497], [1.758, 4.36, 22.037], [2.921, 9.343, 21.781], [0.724, 7.872, 25.917], [4.531, 7.876, 24.392], [5.646, 9.625, 24.107], [4.409, 3.993, 22.317], [4.605, 2.817, 17.952], [9.471, 0.901, 22.249], [0.724, 0.874, 25.919], [8.366, 6.127, 23.91], [5.518, 9.504, 16.246], [6.797, 4.623, 22.078], [5.106, 7.548, 16.521], [3.165, 4.377, 25.868], [6.407, 9.99, 17.846], [0.394, 6.12, 24.107], [5.521, 4.537, 18.831], [4.517, 8.19, 22.267], [9.388, 4.432, 22.207], [1.177, 6.29, 21.879], [7.184, 7.899, 21.896], [0.397, 2.624, 24.106], [3.115, 9.623, 23.909], [7.111, 6.196, 19.909], [9.781, 4.372, 24.393], [6.954, 1.086, 22.09], [6.277, 9.778, 20.483], [7.937, 9.845, 21.811], [8.22, 4.356, 18.521], [8.416, 0.877, 25.868], [1.868, 9.622, 25.494], [8.211, 6.173, 21.798], [1.816, 7.972, 22.558], [5.933, 8.184, 18.439], [9.782, 0.874, 24.393], [5.973, 0.874, 25.922], [7.117, 6.125, 25.495], [8.345, 2.673, 21.767], [3.166, 7.874, 25.867], [2.745, 2.76, 21.855], [3.165, 0.876, 25.862], [0.399, 3.775, 16.954], [8.413, 4.375, 25.865], [4.531, 4.375, 24.393], [3.691, 8.746, 19.969], [8.416, 7.874, 25.868], [8.365, 9.625, 23.911], [5.505, 7.89, 20.483], [5.645, 2.624, 24.108], [3.116, 6.124, 23.91], [5.974, 7.877, 25.919], [9.559, 7.555, 15.712], [0.392, 9.623, 24.107], [2.061, 4.332, 14.915], [4.533, 0.874, 24.391], [7.119, 9.624, 25.498], [5.645, 6.126, 24.105], [5.016, 8.034, 13.159], [4.175, 2.884, 20.223], [1.329, 8.2, 12.956], [4.629, 5.995, 20.705], [1.118, 6.354, 17.622], [7.424, 0.896, 19.005], [6.696, 2.91, 20.406], [3.707, 8.638, 11.953], [9.596, 9.363, 12.229], [2.824, 4.024, 18.237], [7.331, 3.083, 12.306], [3.392, 7.791, 17.444], [3.731, 4.215, 15.032], [8.323, 9.696, 16.906], [6.157, 9.243, 13.259], [8.141, 2.438, 18.311], [1.384, 1.42, 21.328], [9.864, 9.126, 16.185], [1.181, 4.683, 18.102], [1.76, 3.976, 11.93], [0.355, 4.47, 19.564], [9.282, 2.235, 20.027], [9.203, 9.84, 20.261], [6.637, 6.096, 17.11], [4.893, 0.913, 18.598], [4.087, 4.236, 13.177], [0.076, 9.91, 14.606], [1.336, 9.553, 20.292], [5.42, 4.435, 20.875], [7.255, 5.458, 14.985], [3.997, 7.82, 14.554], [0.153, 0.522, 20.236], [0.522, 0.963, 18.663]]}, "run_times": ["melt and quench of 2 cells with the learned potential PET-MAD, 64 runs (177 atoms): 2,484 to 8,202 s each on 4 vCPUs (AMD EPYC, Intel Xeon).", "r²SCAN relaxation, 128 runs (177 atoms): 149 to 1,150 s each on 16 vCPUs (AMD EPYC, Intel Xeon).", "HSE06 single point, 4 runs (177 atoms): 838 to 1,922 s each on 16 vCPUs (AMD EPYC, Intel Xeon)."]}